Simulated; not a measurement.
{"formula": "YPd6Zn", "space_group": "P4/mmm", "property": "orbital make-up of the electronic states", "method": {"name": "r²SCAN, with Löwdin's projections of the states", "program": "our DFT code", "known_error": "In our tests on 61 crystals, our DFT code and VASP agreed within 0.05 eV on a centre and 1 point on a share nine times in ten, but another choice of orbitals often changes a share by 10 to 60% of itself, and typically moves a centre by 0.1 eV, or by 0.3 for an early metal's d and 0.7 for a metal's p."}, "notes": ["Our DFT code projects the states on free atoms' orbitals, made orthogonal by Löwdin's method, and our own script averages over energy, so counts and shares are approximate.", "A shell's centre is the mean energy of the middle 80% of its filled states, over all its element's atoms, and its marks are the means around their 10% and 90% points. Its count includes its share of the bonds, so a formally empty shell has one too.", "In our tests against measurement (in arXiv:1505.05245 and arXiv:2007.11150), r²SCAN put the d states of Zn and Cd 1.6 to 3.2 eV too high.", "Energies are from the Fermi level, and states are counted down to −12 eV, or −17 for Y 4d and Zn 3d. A shell may have gaps between its marks, so its centre is a mean and needn't be a level. Weight in a distant band can pull a mark far out, and the centre too.", "Densities of states are of both spins, and are converged to about 5%, except beside narrow peaks and in dips. Those at the Fermi level are averaged over about 0.1 eV, so beside a steep edge they take in its tail.", "The rest of the states lies in shells that aren't named, such as most elements' outer s, or in no orbital, as between the atoms. Most metals' empty p shells aren't projected on, so their neighbours' counts and shares take in part of that weight.", "The d shell of Y is wide enough to take in part of the neighbours' states, so its weight in the filled states and at the Fermi level can be too high."], "structure": {"cell": {"a": 4.029, "c": 7.834}, "sites": [["Y", "1a", 0, 0, 0], ["Pd", "1c", 0.5, 0.5, 0], ["Pd", "1d", 0.5, 0.5, 0.5], ["Pd", "4i", 0, 0.5, 0.2671], ["Zn", "1b", 0, 0, 0.5]], "relaxed_in": "r²SCAN", "starting_structure": "a calculated one from the Alexandria database"}, "values": {"filled_shells": {"Y 4d": {"electrons_per_atom": 2.0, "centre_eV": -2.7, "lower_mark_eV": -4.4, "upper_mark_eV": -0.6}, "Pd 4d": {"electrons_per_atom": 9.4, "centre_eV": -2.51, "lower_mark_eV": -4.2, "upper_mark_eV": -0.8}, "Zn 3d": {"electrons_per_atom": 10.0, "centre_eV": -6.84, "lower_mark_eV": -6.9, "upper_mark_eV": -6.3}}, "states_at_the_fermi_level_per_eV_per_atom": 0.9, "mean_states_per_eV_per_atom_in_ranges_from_the_fermi_level": {"−1.5 to 0 eV": 1.3, "−0.3 to 0 eV": 1.14, "0 to 0.3 eV": 0.56, "0 to 1.5 eV": 0.23}, "shares_at_the_fermi_level_percent": {"Pd 4d": 74, "Y 4d": 8, "the rest": 18}, "states_at_the_fermi_level_per_eV_per_atom_of_its_element": {"Y 4d": 0.59, "Pd 4d": 0.89, "Zn 3d": 0.015}}, "ground_state": {"method": "r²SCAN", "program": "our DFT code", "energy_above_hull_meV_per_atom": 38, "magnetic_order": "none"}, "notes_on_the_results": {"notes": ["Within 1.5 eV of the Fermi level the density of states, per eV and atom and averaged over about 0.1 eV, is highest (2.29) at the lower end of that range. Within 1.5 eV of the Fermi level it is lowest (0.094) at +1.15 eV."]}, "run_times": {"this_property": ["Our DFT code, r²SCAN single point with density of states (8 atoms, 405 k-points, 2,304-point k-mesh for the density of states): 14 s on 16 vCPUs (AMD EPYC)."]}}